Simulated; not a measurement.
{"formula": "Sc2ZrN2", "space_group": "R-3m", "property": "relaxed structure and formation energy", "method": {"name": "r²SCAN", "program": "dft", "known_error": "On compounds other than oxides and halides in our tests, it missed measured formation enthalpies by 0.06 eV per atom and volumes by 1.6% on average. Its competing phases and elements may have used one too. Put on one zero, their energies agreed within 0.13 meV per atom in nine of ten, but about one magnetic run in fifty ended in another state."}, "notes": ["A learned potential took the relaxation's first steps, and DFT finished it. No distortion of lower symmetry was looked for, except any that an order of spins or orbitals brings, so the crystal may be unstable against one.", "The hull is built from a list of measured and predicted phases of these elements, in the same method. Most of those were relaxed by a learned potential and then loosely by DFT, which in a few left the potential's cell as it was.", "In our tests the cohesive energies of 22 transition metals missed by 0.4 eV per atom on average, and a compound carries its elements' errors in proportion.", "The states at the Fermi level are averaged over about 0.1 eV.", "The formation energy is relative to hcp Sc (ferromagnetic in r²SCAN, unlike the real metal; the moments lower that metal by about 40 meV per Sc atom), ω-Zr (lower in r²SCAN than its usual form) and N₂ molecules.", "Our list of phases has no other structure of this formula, so none was compared."], "caution": "Some of these results are doubtful; see the notes after them.", "structure": {"cell": {"a": 3.234, "c": 23.942}, "sites": [["Sc", "6c", 0, 0, 0.2282], ["Zr", "3a", 0, 0, 0], ["N", "6c", 0, 0, 0.3898]], "relaxed_in": "r²SCAN", "before_relaxation": {"source": "a calculated one from the Alexandria database", "space_group": "R-3m", "cell": {"a": 3.252, "c": 23.99}, "sites": [["Sc", "6c", 0, 0, 0.228], ["Zr", "3a", 0, 0, 0], ["N", "6c", 0, 0, 0.3904]]}}, "values": {"formation_energy_eV_per_atom": -1.687, "energy_above_hull_meV_per_atom": 65, "cohesive_energy_eV_per_atom": 6.35, "band_gap_eV": 0.0, "states_at_fermi_level_per_eV_per_atom": 0.23, "unenhanced_sommerfeld_coefficient_mJ_per_K2_per_mol_of_atoms": 0.55, "density_g_per_cm3": 4.8, "volume_Å3_per_atom": 14.46, "magnetic_order": "antiferromagnetic", "kind_of_order_is_decided_in_this_method": true, "net_moment_μB_per_formula_unit": 0.0, "dimensions_of_bonding": 3, "is_polar": false, "nearest_neighbours_Å": {"Sc–N": 2.2, "Zr–N": 2.31}, "neighbours": {"Sc": "3 N at 2.20 Å, 3 Zr at 3.13 Å and 9 Sc (6 at 3.23 and 3 at 3.49 Å)", "Zr": "6 N at 2.31 Å, 6 Sc at 3.13 Å and 6 Zr at 3.23 Å [ZrN₆ octahedron]", "N": "3 Sc at 2.20 Å and 3 Zr at 2.31 Å"}, "lowest_mixture_of_other_formulas": [{"formula": "Sc5ZrN6", "space_group": "C2/m", "share_of_atoms": 0.542, "formation_energy_eV_per_atom": -2.178, "structure_is_from": "Alexandria"}, {"formula": "Sc6N5", "space_group": "C2/m", "share_of_atoms": 0.284, "formation_energy_eV_per_atom": -2.002, "structure_is_from": "Alexandria"}, {"formula": "ScZr8", "space_group": "P6/mmm", "share_of_atoms": 0.174, "formation_energy_eV_per_atom": -0.02, "structure_is_by_analogy": true}], "energy_above_that_mixture_meV_per_atom": 65}, "notes_on_the_results": {"notes": ["Through its 3 N, Sc shares edges with 3 Zr, and corners with 6 Sc (Sc–N–Sc 95°) and 3 Zr. Through its 6 N, Zr shares edges with 6 Sc and 6 Zr, and corners with 6 Sc.", "Only some starts reach its moments, and DFT often gives such a metal moments that the real one lacks, so this one's may not be real.", "Its electrons could fill whole bands, but these overlap the next by at least 0.89 eV."]}, "run_times": {"relaxation_and_ground_state": ["The learned potential PET-MAD, first guess at the structure, which DFT may not use (5 atoms): 11 s on 4 vCPUs (Intel Xeon).", "r²SCAN single point, 11 runs: from 5 s (5 atoms, 578 k-points, light settings) to 29 s (5 atoms, 1,350 k-points, spin-polarised) on 4 vCPUs (AMD EPYC), summing to 2.4 min.", "r²SCAN single point, 2 runs (10 atoms, 392 k-points, spin-polarised, light settings): 22 to 25 s each on 16 vCPUs (AMD EPYC).", "r²SCAN relaxation, 2 runs (5 atoms, 675 k-points, spin-polarised): 12 s (5 steps) and 15 s (6 steps) on 16 vCPUs (AMD EPYC).", "r²SCAN single point with band energies (5 atoms, 1,350 k-points, bands at 319 k-points, spin-polarised): 20 s on 16 vCPUs (AMD EPYC).", "Together these used 36 vCPU-minutes."]}}